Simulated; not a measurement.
{"formula": "BiCuS", "space_group": "P1", "property": "Seebeck coefficient against doping and temperature", "of": {"carriers": "holes"}, "method": {"name": "Boltzmann equation at a constant relaxation time, on HSE06's bands with spin–orbit coupling, as our own script fitted them to its levels and r²SCAN's", "program": "The DFT code and BoltzTraP2 26.3.1", "known_error": "In our tests on five undoped semimetals at 300 K, it had the wrong sign in two, and missed the measured coefficients by 8 to 79 μV/K, while it gave another, Fe₂VAl, a false gap of about 1 eV. In later tests with the DFT code on ScAs and WSi₂, whose bands overlap by over 1 eV, it had the right signs, and missed their small coefficients by up to 7 μV/K. Our only test on a doped crystal whose bands overlap by over 0.1 eV in r²SCAN was Cu₃SbSe₄, which is really a semiconductor, and there it missed measured coefficients by up to 370 μV/K."}, "notes": ["BoltzTraP2 interpolated the bands from 672 k-points that symmetry leaves distinct, and misses further points near the edges by about 11 meV.", "Each mass is that of one parabolic band with as many holes and the same conductivity or Seebeck coefficient. Those are of the holes alone, and count the undoped crystal's own among them.", "The values without an axis are for grains of all orientations side by side. In so low a symmetry the axes are the conductivity's principal ones, which are found anew at each doping and temperature.", "While one sign of carrier conducts, the coefficient depends on how the relaxation time changes with energy, and not on its length. The second set of values has scattering in proportion to the density of states, which in doped crystals missed measurements by more, nearly always falling short, and sometimes had the wrong sign. Among undoped semimetals it had the measured sign in CoSi, NbP, NbAs, TaAs and ScAs, but on r²SCAN's bands not in Fe₂VAl.", "Doping only moves the Fermi level in the static crystal's bands, which is crude at 10²¹ per cm³. Phonon drag and polarons are left out, and whether the crystal can be so doped or so heated isn't calculated.", "The remaining notes are on the crystal's structure and ground state.", "r²SCAN puts Cu's and Ag's filled d levels too high, so such a compound's gap is typically 0.6 to 1.1 eV too narrow, and can close."], "caution": "Some of these results are doubtful; see the notes after them.", "values": {"net_doping_per_cm3": [1e+18, 1e+19, 1e+20, 1e+21], "seebeck_coefficient_microvolt_per_K": {"300 K": [15, 16, 26, 29], "600 K": [15, 16, 31, 53], "900 K": [9, 11, 24, 66]}, "seebeck_coefficient_with_scattering_by_density_of_states_microvolt_per_K": {"300 K": [-20, -19, -8, 7], "600 K": [-29, -29, -22, 18], "900 K": [-33, -33, -28, 15]}, "seebeck_coefficient_by_axis_microvolt_per_K": {"best conducting": {"300 K": [-39, -38, 60, 35], "600 K": [-71, -69, 64, 67], "900 K": [-92, -90, -4, 92]}, "second": {"300 K": [87, 85, -19, 6], "600 K": [128, 126, -11, 18], "900 K": [142, 140, 51, -3]}, "third": {"300 K": [29, 30, 33, 15], "600 K": [31, 32, 38, 7], "900 K": [28, 29, 36, 11]}}, "conductivity_over_relaxation_time_1e18_per_ohm_m_s": {"300 K": [22, 22, 24, 53], "600 K": [26, 26, 28, 52], "900 K": [32, 32, 33, 51]}, "conductivity_over_relaxation_time_by_axis_1e18_per_ohm_m_s": {"best conducting": {"300 K": [33, 33, 33, 120], "600 K": [39, 39, 37, 110], "900 K": [48, 47, 45, 110]}, "second": {"300 K": [23, 23, 27, 26], "600 K": [28, 29, 32, 25], "900 K": [35, 35, 39, 26]}, "third": {"300 K": [11, 11, 12, 15], "600 K": [12, 12, 13, 17], "900 K": [14, 14, 14, 19]}}, "undoped_seebeck_coefficient_microvolt_per_K": {"300 K": 15, "600 K": 15, "900 K": 9}, "undoped_seebeck_coefficient_with_scattering_by_density_of_states_microvolt_per_K": {"300 K": -21, "600 K": -30, "900 K": -33}, "undoped_seebeck_coefficient_by_axis_microvolt_per_K": {"best conducting": {"300 K": -39, "600 K": -71, "900 K": -92}, "second": {"300 K": 87, "600 K": 129, "900 K": 142}, "third": {"300 K": 29, "600 K": 31, "900 K": 28}}, "undoped_conductivity_over_relaxation_time_1e18_per_ohm_m_s": {"300 K": 22, "600 K": 26, "900 K": 32}, "undoped_conductivity_over_relaxation_time_by_axis_1e18_per_ohm_m_s": {"best conducting": {"300 K": 33, "600 K": 39, "900 K": 48}, "second": {"300 K": 23, "600 K": 28, "900 K": 34}, "third": {"300 K": 11, "600 K": 12, "900 K": 14}}, "undoped_carriers_of_each_sign_per_cm3": {"300 K": 1.4e+20, "600 K": 1.8e+20, "900 K": 2.5e+20}, "fermi_level_below_the_valence_band_top_eV": {"300 K": [0.12, 0.12, 0.15, 0.31], "600 K": [0.11, 0.11, 0.13, 0.3], "900 K": [0.1, 0.1, 0.12, 0.29]}, "conductivity_mass_in_electron_masses": {"300 K": [0.36, 0.36, 0.38, 0.53], "600 K": [0.41, 0.41, 0.42, 0.57], "900 K": [0.48, 0.48, 0.49, 0.61]}, "seebeck_mass_in_electron_masses": {"300 K": [1.0, 1.0, 1.1, 1.0], "600 K": [1.1, 1.1, 1.1, 1.1], "900 K": [1.1, 1.1, 1.1, 1.1]}, "highest_power_factor_over_relaxation_time_1e10_W_per_m_K2_s": {"300 K": 5.9, "600 K": 15, "900 K": 22}, "doping_at_that_power_factor_per_cm3": {"300 K": 6e+20, "600 K": 8e+20, "900 K": 1e+21}, "seebeck_coefficient_at_that_power_factor_microvolt_per_K": {"300 K": 39, "600 K": 56, "900 K": 66}, "overlap_of_these_bands_eV": 0.26}, "structure": {"cell": {"a": 4.073, "b": 5.818, "c": 6.306, "alpha": 82.97, "beta": 90.94, "gamma": 75.44}, "sites": [["Bi", "1a", 0, 0, 0], ["Bi", "1a", 0.4643, 0.0739, 0.6378], ["Cu", "1a", 0.3415, 0.5034, 0.2399], ["Cu", "1a", 0.8415, 0.5571, 0.7439], ["S", "1a", 0.3313, 0.5657, 0.5884], ["S", "1a", 0.86, 0.4411, 0.1035]], "relaxed_in": "r²SCAN", "starting_structure": "a calculated one from the Alexandria database"}, "ground_state": {"method": "r²SCAN", "program": "dft", "energy_above_hull_meV_per_atom": 75, "magnetic_order": "none"}, "notes_on_the_results": {"notes": ["The bands are r²SCAN's, corrected by a fit to HSE06's own levels at 90 k-points. Near the edges the fit misses a point that is left out of it by about 25 meV, on average.", "The bands have an overlap of 0.26 eV, against an overlap of 0.45 eV in r²SCAN with spin–orbit coupling. A narrow gap or an overlap can change much with the method, and these results with it.", "Within 0.3 eV of their top, the valence bands have maxima at a point near k = (0.03, −0.31, 0) (2 valleys, in one spin–orbit branch), at a point near k = (−0.03, 0.17, 0.4) (2 valleys, in one spin–orbit branch), at a point near k = (−0.01, 0.49, 0.37) (2 valleys, in one spin–orbit branch, 0.06 eV lower) and at a point near k = (0.01, 0.33, 0) (2 valleys, in one spin–orbit branch, 0.17 eV lower). Here k is in the reciprocal axes of the conventional cell. Near the valence band's top the fit misses one of HSE06's own levels by 51 meV, so a valley there may be only the fit's, and the holes' masses and coefficients may be well off. Near the conduction band's bottom the fit misses one of HSE06's own levels by 29 meV. Valleys with a barrier of under 15 meV between them count as one. Where the coupling parts the spins, a valley that is named for a point may lie beside it.", "If the real crystal has a gap, even HSE06 may leave it too narrow or closed, since the structure was relaxed without one, which can move the bonds that set it.", "The undoped crystal's own electrons and holes change the coefficient by 10 μV/K or more up to 10²⁰ per cm³ at 300 K, up to 10²⁰ at 600 K and up to 10²¹ at 900 K, and the second set's often at heavier doping and lower temperature too. Those values hang on the overlap, and on giving electrons and holes the same relaxation time.", "The undoped values hang on the overlap, and the coefficient above all on the assumption that electrons and holes have the same relaxation time. At 300, 600 and 900 K the two sets disagree even in its sign, so the bands alone don't settle it.", "The highest power factor is sought among the dopings of 10¹⁷ to 10²¹ per cm³ that give the coefficient the carriers' own sign, and leave the Fermi level within 0.5 eV of the overlap. At 900 K it is still rising at one of those limits. At 300, 600 and 900 K its coefficient is under 100 μV/K in size, so the carriers' own conduction of heat would leave a poor thermoelectric.", "The remaining notes are on the crystal's structure and ground state.", "Spin–orbit coupling takes the ground state's density of states at the Fermi level from 0.09 to 0.19 per eV per atom."]}, "run_times": {"this_property": ["r²SCAN+SOC single point with band energies, 8 runs (6 atoms, 360 k-points): from 29 s (bands at 22 k-points) to 60 s (bands at 159 k-points) on 16 vCPUs (AMD EPYC), summing to 6.3 min.", "Gaussian-process model of a hybrid's correction to the bands, 5 runs: 2 s each on 4 vCPUs (AMD EPYC), summing to 10 s.", "HSE06+SOC single point with band energies, 4 runs (6 atoms, 40 k-points, light settings): from 79 s to 86 s (both of those: bands at 16 k-points) on 16 vCPUs (AMD EPYC), summing to 5.4 min.", "BoltzTraP2, band interpolation and Boltzmann transport (6 atoms, 10 bands, 672 irreducible k-points): 11 s on 4 vCPUs (AMD EPYC).", "BoltzTraP2, band interpolation and search for valleys (6 atoms, 10 bands, 672 irreducible k-points): 8 s on 4 vCPUs (AMD EPYC).", "Together these used 3.2 vCPU-hours."]}}